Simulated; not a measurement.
{"formula": "ScFe4B2", "space_group": "Cmmm", "property": "magnetocrystalline anisotropy and orbital moments", "method": {"name": "r²SCAN with spin–orbit coupling, in the projected form, by second variation, summed by tetrahedra", "program": "dft", "known_error": "On 20 ferromagnetic metals in our tests, given their measured structures and orders, it had the measured easy direction for 16 and the anisotropy constant within a factor of two for 10, but another order can reverse its sign. r²SCAN has no unique form for spins that can tilt. On 60 random magnets with small cells, in the DFT code but with smearing, older PAW data and coarser k-meshes, the spin–orbit part in its multicollinear form, which we trust less, differed from the projected form's by a median of 21%, and had the other sign for 6. In the projected form, second variation came within 10% of self-consistent runs for 56 of the 58 of those that had both."}, "notes": ["These values belong to the calculated collinear order, which may well not be the real one, and another order would have others.", "The anisotropy is for 0 K, and includes the dipolar energy. We haven't tested the orbital moments against measurements.", "An element's sites are numbered as they come in the structure.", "The remaining notes are on the crystal's structure and ground state.", "r²SCAN puts the magnetic metals Cr, Fe and Co too low in energy beside many of their compounds, so one that has been made can seem unstable, most of all where that element is among its competing phases.", "r²SCAN can give a metal moments that are too large, or that the real one lacks, and can choose the wrong order."], "caution": "Some of these results are doubtful; see the notes after them.", "structure": {"cell": {"a": 3.617, "b": 13.267, "c": 3.151}, "sites": [["Sc", "2a", 0, 0, 0], ["Fe", "4i", 0, 0.3265, 0], ["Fe", "4j", 0, 0.1735, 0.5], ["B", "4j", 0, 0.4329, 0.5]], "relaxed_in": "r²SCAN", "starting_structure": "a calculated one from the Alexandria database"}, "values": {"anisotropy_constant_MJ_per_m3": 0.015, "anisotropy_energy_meV_per_magnetic_atom": 0.0018, "easy_axis": "b", "hard_axis": "c", "direction_is_clear_of_the_k_point_error": false, "spin_magnetisation_T": 1.31, "orbital_moments_μB": {"spins along b": {"Sc": 0.0, "Fe1": 0.041, "Fe2": 0.043, "B": -0.001}, "spins along a": {"Sc": -0.008, "Fe1": 0.039, "Fe2": 0.051, "B": -0.002}}}, "ground_state": {"method": "r²SCAN", "program": "dft", "energy_above_hull_meV_per_atom": 99, "magnetic_order": "ferromagnetic"}, "notes_on_the_results": {"notes": ["Spin–orbit coupling is added to the collinear state by second variation. In r²SCAN the spin moments within atomic spheres are Sc −0.19, Fe1 2.23, Fe2 2.44, B −0.10 μB.", "The easiest direction comes out as b. Spins along a cost 0.0018 meV per magnetic atom more, and along c, the hardest, 0.0043. The barrier between the first two is K = 0.0149 MJ/m³, to within about 0.0169 from the k-points and how they are summed. K is too near its error, so which direction is easier isn't settled.", "In meV per magnetic atom, the energy along a less that along b is made of +0.070 from spin–orbit coupling in second variation with smearing, −0.001 from removing the smearing and −0.067 from the dipolar fields between the atoms (without a sample's shape). Half the change in each element's spin–orbit energy is Sc +0.003, Fe +0.066, B +0.000. That splits what two elements cause together equally between them, and would add up to the first part if second order were exact.", "Orbital moments are means over a site's atoms, projected on orthogonalised (Löwdin) atomic orbitals, in second variation, and positive where parallel to the atom's spin.", "The anisotropy field 2|K|/M would be 0.0286 T and the hardness 0.10, but no field, magnetic hardness or energy product is given as a value, since K's sign isn't settled.", "The dipolar part is summed over the spin density of the run without spin–orbit coupling. It leaves out each atom's field on itself, taking an atom to be all the points that lie nearest to it. With touching spheres as the atoms, it would be −0.068 meV per magnetic atom, in place of −0.067.", "In its projected form, r²SCAN sees the spin density only along the direction that is being tested, so a tilt of the spins away from that direction has no exchange field.", "The finest k-mesh has 4,320 points. The directions' energies are summed on it by tetrahedra, which have no smearing but converge more slowly with the k-mesh. The density, the spin and orbital moments and the elements' shares have a Gaussian smearing of 0.1 eV. The PAW data and the cutoff, of 561 eV, are the defaults of the DFT code."]}, "run_times": {"this_property": ["r²SCAN single point (7 atoms, 540 k-points, spin-polarised): 18 s on 4 vCPUs (Intel Xeon).", "NumPy and SciPy, dipolar sum over the spin density: 4 s on 4 vCPUs (Intel Xeon).", "r²SCAN single point with force-theorem magnetic anisotropy, continued from the converged state (7 atoms, 540 k-points, 4,320-point k-mesh for the non-self-consistent bands, spin-polarised): 2.5 min on 4 vCPUs (Intel Xeon).", "Together these used 12 vCPU-minutes."]}}